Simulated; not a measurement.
{"formula": "LiRaLaTeO6", "space_group": "F-43m", "property": "spin–orbit splittings at the band edges", "method": {"name": "r²SCAN with spin–orbit coupling", "program": "dft", "known_error": "In our tests on 11 semiconductors with no atom heavier than tellurium, r²SCAN's split-off energies were typically 5% under the measured ones (in Carrier and Wei, arXiv:cond-mat/0403409), while its gaps are usually too narrow, and its spin splittings have had only one test against measurement (Sakano et al., arXiv:1205.3005)."}, "notes": ["The bands, and so the gap, were made self-consistent with spin–orbit coupling, with no atom moved.", "Coordinates of k are in the reciprocal axes of the conventional cell.", "The remaining notes are on the crystal's structure and ground state.", "Nearly all the compounds of Ra from which the hull is built are copies of like elements' compounds, so a missing competing phase is likelier than usual.", "The gap in r²SCAN is typically 20 to 30% too narrow, by our tests."], "values": {"r²SCAN_gap_without_the_coupling_eV": 3.74, "r²SCAN_gap_with_the_coupling_eV": 3.66, "valence_top_at": "near k = (0.15, 0.15, 0.15)", "conduction_bottom_at": "W", "valence_spin_splitting_meV": 6, "conduction_spin_splitting_meV": 31}, "structure": {"cell": {"a": 8.091}, "sites": [["Li", "4a", 0, 0, 0], ["Ra", "4c", 0.25, 0.25, 0.25], ["La", "4d", 0.75, 0.75, 0.75], ["Te", "4b", 0.5, 0.5, 0.5], ["O", "24f", 0.2621, 0, 0]], "relaxed_in": "r²SCAN", "starting_structure": "a guess, made by putting other elements into another crystal's structure, with its cell estimated from like compounds, by learned potentials and a fit to DFT's volumes"}, "ground_state": {"method": "r²SCAN", "program": "dft", "energy_above_hull_meV_per_atom": 49, "magnetic_order": "none"}, "notes_on_the_results": {"notes": ["Without the coupling, the valence edge at Γ is a threefold level. With it, the second pair of levels there lies under 1 meV lower than the first, and the third 11 meV lower. The closest fit to one threefold level has a split-off energy of 11 meV. That doesn't count as a value, since without the coupling another level lies only 255 meV beyond it, and may be among those pairs.", "Without the coupling, the conduction edge isn't a threefold level that lies clear of the other bands, so it gets no split-off energy.", "Spins at the valence edge: the band's two branches lie 5.5 meV apart. The edge lies 0.196 Å⁻¹ from Γ, where time reversal makes them meet, and 59 meV higher than the band there. That is more than the splitting, so the edge has been moved by something else, and no linear coefficient describes it.", "Spins at the conduction edge: the band's two branches lie 31 meV apart. The edge is a valley away from the k-points at which time reversal makes them meet, so it has no linear coefficient."]}, "run_times": {"this_property": ["r²SCAN+SOC single point with band energies (10 atoms, 4×4×4 k-mesh, with a search for the band edges over many further k-points): 40 s on 16 vCPUs (Intel Xeon)."]}}